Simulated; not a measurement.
{"formula": "CaIr2Zn3", "space_group": "P6/mmm", "property": "relaxed structure and formation energy", "method": {"name": "r²SCAN", "program": "our DFT code", "known_error": "On alloys and other crystals with few anions or none in our tests, it missed measured formation enthalpies by 0.05 eV per atom and volumes by 1.5% on average. Its competing phases and elements may have used any of our builds. Put on one zero, their energies agreed within 0.13 meV per atom in nine of ten, but about one magnetic run in fifty ended in another state."}, "notes": ["A learned potential took the relaxation's first steps, and DFT finished it. No distortion of lower symmetry was looked for, except any that an order of spins or orbitals brings, so the crystal may be unstable against one.", "The values with spin–orbit coupling rest on a further run, with no atom moved. All the others leave it out. In our tests on six compounds, our DFT code and VASP differed by 0.01 eV per atom on average in the coupling's effect on the formation energy.", "The hull is built from a list of measured and predicted phases of these elements, in the same method. Most of those were relaxed by a learned potential and then loosely by DFT, which in a few left the potential's cell as it was.", "In our tests the cohesive energies of 22 transition metals missed by 0.4 eV per atom on average, and a compound carries its elements' errors in proportion.", "The states at the Fermi level are averaged over about 0.1 eV.", "A label such as Ca1 counts that element's sites, in the structure's order.", "The formation energy is relative to fcc Ca, fcc Ir and hcp Zn."], "caution": "Some of these results are doubtful; see the notes after them.", "values": {"formation_energy_eV_per_atom": -0.429, "energy_above_hull_meV_per_atom": 0, "cohesive_energy_eV_per_atom": 3.89, "band_gap_eV": 0.0, "states_at_fermi_level_per_eV_per_atom": 0.53, "unenhanced_sommerfeld_coefficient_mJ_per_K2_per_mol_of_atoms": 1.25, "density_g_per_cm3": 10.04, "volume_Å3_per_atom": 17.11, "magnetic_order": "none", "formation_energy_with_spin_orbit_eV_per_atom": -0.416, "band_gap_with_spin_orbit_eV": 0.0, "states_at_fermi_level_with_spin_orbit_per_eV_per_atom": 0.57, "dimensions_of_bonding": 3, "is_polar": false, "nearest_neighbours_Å": {"Ir–Zn": 2.53, "Ca–Ir": 2.91}, "neighbours": {"Ca1": "6 Ir at 2.91 Å and 12 Zn at 3.43 Å", "Ca2": "6 Ir at 3.20 Å and 12 Zn (6 at 3.29 and 6 at 3.38 Å)", "Ir": "6 Zn (4 at 2.53 and 2 at 2.57 Å), 3 Ca (1 at 2.91 and 2 at 3.20 Å) and 2 Ir at 2.91 Å", "Zn1": "4 Ir at 2.57 Å, 4 Zn at 2.81 Å and 4 Ca at 3.38 Å", "Zn2": "4 Ir at 2.53 Å, 4 Zn (2 at 2.74 and 2 at 2.81 Å) and 4 Ca (2 at 3.29 and 2 at 3.43 Å)"}, "lowest_mixture_of_other_formulas": [{"formula": "CaIr4Zn8", "space_group": "I4/mmm", "share_of_atoms": 0.578, "formation_energy_eV_per_atom": -0.36, "structure_is_from": "Alexandria"}, {"formula": "CaIrZn2", "space_group": "Pnma", "share_of_atoms": 0.222, "formation_energy_eV_per_atom": -0.457, "structure_is_by_analogy": true}, {"formula": "Ca2Ir3Zn", "space_group": "Pmna", "share_of_atoms": 0.2, "formation_energy_eV_per_atom": -0.571, "structure_is_from": "our own calculations"}], "energy_above_that_mixture_meV_per_atom": -5}, "structure": {"cell": {"a": 9.284, "c": 4.125}, "sites": [["Ca", "1a", 0, 0, 0], ["Ca", "2d", "1/3", "2/3", 0.5], ["Ir", "6l", 0.1812, 0.3624, 0], ["Zn", "3f", 0.5, 0, 0], ["Zn", "6k", 0.2949, 0, 0.5]], "relaxed_in": "r²SCAN", "before_relaxation": {"source": "a guess, made by putting other elements into another crystal's structure, and relaxing or resizing it with learned potentials", "space_group": "P6/mmm", "cell": {"a": 9.277, "c": 4.138}, "sites": [["Ca", "1a", 0, 0, 0], ["Ca", "2d", "1/3", "2/3", 0.5], ["Ir", "6l", 0.1826, 0.3652, 0], ["Zn", "3f", 0.5, 0, 0], ["Zn", "6k", 0.297, 0, 0.5]]}}, "notes_on_the_results": {"notes": ["Learned potentials relaxed some other structures of this formula and put them higher, and DFT didn't calculate them, so one may still be lower. The nearest is in space group Cmcm, and is estimated to lie about 45 meV per atom higher.", "The relaxed crystal is itself among the listed phases, one built by analogy with a form of CaNi₂Zn₃.", "No lower state came from starting with parallel or opposed spins."]}, "run_times": {"relaxation_and_ground_state": ["The learned potential PET-MAD, first guess at the structure, which DFT may not use (18 atoms): 12 s on 4 vCPUs (Intel Xeon).", "Our DFT code, r²SCAN single point, 8 runs (18 atoms): from 22 s (144 k-points, light settings) to 1.7 min (144 k-points, spin-polarised, light settings) on 4 vCPUs (Intel Xeon), summing to 7.7 min.", "Our DFT code, r²SCAN single point, 4 runs (spin-polarised, light settings): from 11 s (36 atoms, 80 k-points) to 54 s (36 atoms, 72 k-points) on 16 vCPUs, summing to 2.2 min.", "Our DFT code, r²SCAN relaxation, 2 runs (18 atoms, 5 steps): 13 s (144 k-points) and 38 s (324 k-points) on 16 vCPUs (Intel Xeon).", "Our DFT code, r²SCAN single point with band energies (18 atoms, 250 k-points, bands at 92 k-points): 24 s on 16 vCPUs (Intel Xeon).", "Our DFT code, r²SCAN single point with density of states (18 atoms, 112 k-points, 896-point k-mesh for the density of states): 27 s on 16 vCPUs (Intel Xeon).", "Our DFT code, r²SCAN+SOC single point with density of states (18 atoms, 112 k-points, 896-point k-mesh for the density of states): 74 s on 16 vCPUs (Intel Xeon).", "Together these used 1.9 vCPU-hours."]}}